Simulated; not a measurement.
{"formula": "CuCl", "space_group": "F-43m", "property": "the optical frequencies, with the atoms that move in each", "method": {"name": "lattice dynamics at Γ, starting from the crystal as relaxed in vdW-DF2", "program": "VASP 6.6.1", "run_in": "vdW-DF2", "as_run": ["VASP calculated the vibrations at Γ from displacements in vdW-DF2, for the relaxed crystal."], "in_general": "The harmonic frequencies at the zone centre of the primitive cell are calculated in the ground state's own method and magnetic order, for a metal or an insulator. They leave out the longitudinal shift, anharmonicity and the rest of the zone, so they can't show that a crystal is stable. Against 15 or more crystals' measurements, r²SCAN's and HSE06's highest frequency was typically 2 or 3% off, more if soft. Our DFT code gives the force constants, or VASP the forces on displaced atoms, from which our own scripts take them. The scripts impose the crystal's symmetry and the acoustic sum rule, and find the modes."}, "notes": ["VASP calculated the vibrations at Γ from displacements in vdW-DF2, for the relaxed crystal."], "values": {"lowest_optical_vibration_at_Γ_in_cm⁻¹": 99, "highest_vibration_at_Γ_without_the_longitudinal_shift_in_cm⁻¹": 99}, "structure": {"cell": {"a": 5.613}, "sites": [["Cu", "4a", 0, 0, 0], ["Cl", "4c", 0.25, 0.25, 0.25]], "relaxed_in": "vdW-DF2", "starting_structure": "a measured one from the Crystallography Open Database"}, "notes_on_the_results": {"notes": ["Optical vibrations at Γ in cm⁻¹: 99 (×3). Its kinetic energy is 64% Cl and 36% Cu. In a polar crystal these are the transverse frequencies.", "Each element's frequency in cm⁻¹, if one of its atoms moved in every primitive cell, all in step, with the other atoms held, as a root mean square over sites and directions: Cu 59 and Cl 80. That leaves out the forces between an atom and its own copies, the nearest 4.0 Å away, so an atom that moved alone could be far faster. The root mean square of all the frequencies at Γ, with the three acoustic ones as zero, is 70 cm⁻¹."]}, "run_times": {"this_calculation": ["VASP, vdW-DF2 forces in one displaced cell for Γ phonons, 2 runs (2 atoms, 1,024 k-points): 37 to 39 s each on 16 vCPUs."]}}